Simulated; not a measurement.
{"formula": "Rb2Ni(H2P2O7)2·2H2O", "space_group": "P-1", "property": "phonon spectrum", "method": {"name": "harmonic phonons by finite displacements in r²SCAN+U", "program": "The DFT code for the forces and phonopy 4.13 for the interpolation, with our own scripts for the force constants and sums", "known_error": "In our tests of r²SCAN on magnetic insulators, mostly with a U, the highest optical frequency at Γ, without any longitudinal shift, was typically 1% from the measured one and at worst 35% (17 crystals), and the entropy, which lacks the spins' part, up to 22% too low (4)."}, "notes": ["The force constants are from frozen waves at 8 distinct wavevectors, on a superlattice that is at least 13 Å across.", "The LO–TO splitting is from Born charges and ε∞ found by perturbation theory with PBEsol+U, on the crystal as relaxed in PBEsol+U, with a U of 6.2 eV on Ni, so the longitudinal modes and the highest frequency are less sure than the rest.", "The optical frequencies at Γ are without the shift of the longitudinal modes.", "The sums over the modes are given whether or not the crystal survives to each temperature, and leave out anharmonicity, thermal expansion and the spins' part.", "An instability between the calculated wavevectors could be missed, as could a weak one to a uniform strain.", "The Debye temperature is that of a Debye spectrum with the same mean frequency, and can lie far from the usual one, which rests on the sound waves.", "Wavevectors q are in the reciprocal axes of the conventional cell.", "The remaining notes are on the crystal's structure and ground state.", "In our tests on oxides of divalent Mn or Ni, the gap in r²SCAN with a U was mostly too narrow, by up to 1.8 eV.", "r²SCAN+U can choose the wrong magnetic order, or give one to a crystal that really has none."], "caution": "Some of these results are doubtful; see the notes after them.", "values": {"has_imaginary_modes": false, "highest_frequency_cm-1": 3497, "optical_frequencies_at_gamma_cm-1": [50, 58, 60, 62, 68, 75, 79, 93, 95, 103, 105, 118, 130, 135, 145, 156, 167, 174, 182, 188, 202, 204, 220, 240, 243, 248, 259, 269, 300, 317, 320, 341, 352, 371, 380, 380, 410, 411, 454, 459, 468, 475, 506, 511, 528, 536, 547, 565, 581, 583, 663, 663, 719, 727, 751, 765, 818, 830, 900, 908, 915, 928, 944, 959, 966, 966, 983, 991, 1067, 1082, 1094, 1108, 1162, 1169, 1183, 1209, 1295, 1300, 1358, 1359, 1668, 1670, 2570, 2621, 2637, 2655, 3420, 3422, 3458, 3459], "highest_longitudinal_frequency_at_gamma_cm-1": 3497, "frequencies_at_zone_boundary_cm-1": {"q = (0, 0, 1/2)": [25, 27, 52, 60, 62, 63, 69, 78, 84, 89, 93, 95, 100, 107, 123, 126, 130, 145, 148, 166, 172, 189, 192, 198, 201, 223, 237, 250, 255, 257, 268, 305, 319, 325, 337, 341, 367, 382, 390, 409, 414, 453, 460, 466, 488, 503, 510, 534, 538, 544, 563, 582, 583, 664, 668, 719, 735, 751, 763, 820, 829, 895, 913, 915, 930, 950, 957, 965, 969, 984, 988, 1070, 1088, 1098, 1111, 1164, 1171, 1202, 1222, 1295, 1314, 1360, 1361, 1670, 1670, 2569, 2626, 2654, 2693, 3421, 3428, 3458, 3478], "q = (1/2, 0, 0)": [33, 44, 49, 56, 60, 64, 74, 80, 83, 83, 93, 102, 103, 114, 114, 119, 140, 156, 161, 170, 179, 185, 189, 198, 204, 226, 243, 244, 253, 264, 282, 302, 314, 317, 324, 354, 365, 366, 381, 429, 431, 450, 459, 472, 492, 506, 508, 535, 537, 553, 569, 579, 583, 663, 664, 722, 725, 758, 768, 818, 831, 896, 918, 923, 947, 961, 963, 976, 976, 990, 1020, 1048, 1084, 1104, 1123, 1164, 1165, 1191, 1198, 1296, 1304, 1359, 1361, 1669, 1670, 2571, 2616, 2686, 2706, 3422, 3424, 3457, 3459], "q = (0, 1/2, 0)": [38, 39, 44, 50, 58, 69, 72, 78, 85, 85, 90, 94, 101, 111, 115, 119, 132, 147, 158, 167, 175, 178, 193, 200, 213, 224, 234, 244, 245, 257, 273, 302, 314, 332, 339, 348, 372, 376, 391, 406, 409, 455, 459, 468, 475, 506, 513, 535, 542, 553, 560, 581, 584, 666, 666, 720, 728, 749, 768, 820, 829, 896, 911, 916, 931, 946, 959, 965, 970, 987, 989, 1068, 1092, 1102, 1114, 1173, 1186, 1195, 1214, 1295, 1299, 1360, 1368, 1669, 1670, 2572, 2618, 2650, 2662, 3421, 3429, 3458, 3472], "q = (1/2, 0, 1/2)": [39, 50, 56, 63, 65, 71, 75, 80, 82, 90, 93, 96, 109, 111, 116, 126, 134, 153, 155, 170, 172, 196, 198, 201, 203, 224, 234, 243, 248, 281, 281, 307, 311, 321, 323, 334, 362, 364, 385, 429, 433, 450, 457, 475, 489, 504, 507, 538, 538, 546, 568, 578, 585, 663, 670, 722, 729, 753, 766, 820, 829, 898, 916, 927, 945, 961, 961, 967, 973, 989, 1000, 1050, 1084, 1108, 1124, 1164, 1173, 1184, 1222, 1295, 1301, 1360, 1362, 1669, 1670, 2570, 2619, 2665, 2728, 3420, 3427, 3461, 3466], "q = (1/2, 1/2, 0)": [49, 52, 58, 61, 62, 65, 69, 78, 83, 90, 98, 101, 106, 113, 118, 131, 139, 152, 160, 170, 170, 184, 191, 197, 216, 224, 232, 237, 255, 262, 293, 299, 312, 318, 325, 351, 357, 372, 384, 427, 429, 448, 460, 474, 488, 506, 511, 531, 543, 554, 567, 572, 581, 665, 666, 719, 729, 749, 771, 820, 826, 895, 911, 930, 944, 963, 967, 968, 975, 989, 998, 1049, 1086, 1113, 1124, 1172, 1179, 1187, 1196, 1295, 1302, 1361, 1365, 1669, 1670, 2575, 2616, 2642, 2724, 3420, 3429, 3459, 3464], "q = (0, 1/2, 1/2)": [50, 51, 53, 57, 65, 68, 69, 77, 83, 86, 97, 100, 102, 113, 116, 126, 130, 137, 145, 167, 170, 192, 204, 206, 210, 217, 231, 237, 253, 262, 270, 302, 312, 328, 340, 341, 377, 378, 381, 408, 411, 456, 458, 466, 475, 504, 513, 530, 545, 549, 559, 581, 583, 665, 671, 719, 731, 749, 766, 819, 827, 901, 904, 916, 930, 944, 961, 965, 968, 982, 991, 1064, 1079, 1101, 1121, 1160, 1174, 1195, 1227, 1297, 1303, 1360, 1375, 1669, 1671, 2568, 2627, 2652, 2665, 3418, 3438, 3457, 3475], "q = (1/2, 1/2, 1/2)": [52, 55, 56, 64, 68, 68, 81, 83, 83, 88, 88, 100, 108, 112, 117, 127, 137, 143, 166, 168, 170, 190, 199, 205, 212, 219, 239, 239, 248, 272, 294, 299, 318, 319, 321, 338, 357, 370, 383, 428, 430, 448, 461, 475, 490, 501, 507, 526, 548, 551, 566, 574, 582, 667, 670, 719, 732, 747, 769, 818, 827, 895, 921, 924, 942, 961, 962, 964, 975, 988, 995, 1044, 1091, 1095, 1138, 1166, 1167, 1190, 1218, 1295, 1300, 1363, 1367, 1670, 1670, 2566, 2622, 2682, 2690, 3420, 3434, 3458, 3469]}, "dispersion_cm-1": {"(ζ, 0, 0)": {"ζ = 0": [0, 0, 0, 50, 58, 62, 64, 69, 75, 79, 93, 101, 103, 105, 118, 130, 136, "…", 2724, 3422, 3425, 3458, 3459], "ζ = 1/4*": [21, 25, 48, 55, 61, 64, 71, 76, 78, 82, 89, 100, 106, 110, 116, "…", 2716, 3422, 3424, 3457, 3459], "ζ = 1/2": [33, 43, 49, 56, 60, 64, 74, 80, 83, 83, 93, 102, 103, 114, 114, 119, "…", 2706, 3422, 3424, 3457, 3459]}, "(0, ζ, 0)": {"ζ = 0": [0, 0, 0, 50, 58, 62, 62, 70, 75, 80, 93, 97, 103, 105, 118, 130, 136, "…", 2660, 3422, 3427, 3458, 3475], "ζ = 1/4*": [21, 23, 38, 56, 56, 62, 67, 70, 80, 87, 89, 98, 104, 107, 114, "…", 2660, 3422, 3428, 3458, 3473], "ζ = 1/2": [38, 39, 44, 50, 58, 69, 72, 78, 85, 85, 90, 94, 101, 111, 115, 119, "…", 2662, 3421, 3429, 3458, 3472]}, "(0, 0, ζ)": {"ζ = 0": [0, 0, 0, 50, 58, 60, 62, 70, 75, 81, 93, 95, 105, 108, 118, 130, 135, "…", 2709, 3422, 3427, 3458, 3482], "ζ = 1/4*": [18, 20, 47, 53, 57, 62, 66, 74, 77, 83, 93, 95, 104, 111, 114, "…", 2702, 3422, 3428, 3458, 3480], "ζ = 1/2": [25, 27, 52, 60, 62, 63, 69, 78, 84, 89, 93, 95, 100, 107, 123, "…", 2693, 3421, 3428, 3458, 3478]}}, "density_of_states": {"bin_width_cm-1": 200, "percent_of_modes": [25, 17, 15, 6, 13, 8, 5, 0, 2, 0, 0, 0, 1, 3, 0, 0, 0, 4]}, "mean_frequency_cm-1": 771, "mean_frequency_by_element_cm-1": {"Rb": 71, "Ni": 214, "H": 1631, "P": 634, "O": 498}, "debye_temperature_of_the_mean_frequency_K": 1479, "widest_gap_cm-1": 895, "branch_groups": [{"branches": 39, "range_cm-1": [0, 391], "kinetic_energy_percent": {"O": 65, "Rb": 15, "P": 10}}, {"branches": 2, "range_cm-1": [406, 433], "kinetic_energy_percent": {"O": 89}}, {"branches": 12, "range_cm-1": [448, 588], "kinetic_energy_percent": {"O": 75, "P": 21}}, {"branches": 2, "range_cm-1": [663, 671], "kinetic_energy_percent": {"H": 92}}, {"branches": 2, "range_cm-1": [718, 737], "kinetic_energy_percent": {"O": 37, "H": 33, "P": 30}}, {"branches": 2, "range_cm-1": [747, 772], "kinetic_energy_percent": {"H": 63, "O": 26, "P": 12}}, {"branches": 2, "range_cm-1": [817, 832], "kinetic_energy_percent": {"H": 93}}, {"branches": 10, "range_cm-1": [893, 1022], "kinetic_energy_percent": {"O": 49, "H": 38, "P": 13}}, {"branches": 1, "range_cm-1": [1044, 1070], "kinetic_energy_percent": {"O": 64, "P": 32}}, {"branches": 3, "range_cm-1": [1079, 1138], "kinetic_energy_percent": {"O": 64, "P": 34}}, {"branches": 4, "range_cm-1": [1160, 1228], "kinetic_energy_percent": {"O": 54, "P": 41}}, {"branches": 2, "range_cm-1": [1295, 1314], "kinetic_energy_percent": {"H": 91}}, {"branches": 2, "range_cm-1": [1358, 1375], "kinetic_energy_percent": {"H": 89}}, {"branches": 2, "range_cm-1": [1668, 1671], "kinetic_energy_percent": {"H": 94}}, {"branches": 1, "range_cm-1": [2566, 2575], "kinetic_energy_percent": {"H": 92}}, {"branches": 3, "range_cm-1": [2616, 2749], "kinetic_energy_percent": {"H": 92}}, {"branches": 2, "range_cm-1": [3418, 3442], "kinetic_energy_percent": {"H": 96}}, {"branches": 2, "range_cm-1": [3454, 3497], "kinetic_energy_percent": {"H": 92}}], "zero_point_energy_meV_per_atom": 143.4, "vibrational_free_energy_meV_per_atom": {"50 K": 143, "100 K": 141, "200 K": 133, "298 K": 119, "600 K": 49, "1000 K": -88}, "vibrational_entropy_J_per_K_mol_atoms": {"50 K": 2.0, "100 K": 5.3, "200 K": 11.2, "298 K": 16.0, "600 K": 27.5, "1000 K": 37.9}, "isochoric_heat_capacity_J_per_K_mol_atoms": {"50 K": 3.3, "100 K": 6.4, "200 K": 10.7, "298 K": 13.7, "600 K": 18.9, "1000 K": 21.6}, "isochoric_specific_heat_at_298_K_J_per_g_K": 0.69, "mean_on_site_force_constant_N_per_m": {"Rb": 31, "Ni": 205, "H": 220, "P": 1044, "O": 415}, "rms_displacement_along_one_axis_at_298_K_Å": null, "rms_displacement_along_one_axis_at_0_K_Å": {"Rb": 0.056, "Ni": 0.045, "H": 0.131, "P": 0.046, "O": 0.067}, "rms_displacement_by_axis_at_298_K_Å": null}, "structure": {"cell": {"a": 6.935, "b": 7.334, "c": 7.705, "alpha": 81.6, "beta": 70.6, "gamma": 85.56}, "sites": [["Rb", "2i", 0.4041, 0.7805, 0.2071], ["Ni", "1a", 0, 0, 0], ["H", "2i", 0.1159, 0.3198, 0.7957], ["H", "2i", 0.1184, 0.1838, 0.6535], ["H", "2i", 0.2363, 0.466, 0.0452], ["H", "2i", 0.4202, 0.233, 0.4196], ["P", "2i", 0.1517, 0.2326, 0.2604], ["P", "2i", 0.2635, 0.6974, 0.7443], ["O", "2i", 0.0513, 0.2115, 0.7808], ["O", "2i", 0.0899, 0.7332, 0.6444], ["O", "2i", 0.1878, 0.1151, 0.1075], ["O", "2i", 0.2301, 0.155, 0.4166], ["O", "2i", 0.2447, 0.4267, 0.1758], ["O", "2i", 0.2379, 0.504, 0.8464], ["O", "2i", 0.2548, 0.8481, 0.8595], ["O", "2i", 0.4566, 0.7088, 0.5675]], "relaxed_in": "r²SCAN+U (U = 2.4 eV on Ni)", "starting_structure": "a calculated one from the Materials Project"}, "ground_state": {"method": "r²SCAN+U", "program": "dft", "energy_above_hull_meV_per_atom": 0, "magnetic_order": "ferromagnetic", "kind_of_order_is_decided_in_this_method": false}, "notes_on_the_results": {"notes": ["The zone's boundary is listed only where a wave doubles the cell. The softest mode there has 40% of its kinetic energy on O, 31% on Rb and 19% on P. O moves furthest.", "In the interpolation, a few waves near zero frequency give 13% of the atoms' mass-weighted mean square displacement when warm. So the displacements at 298 K are unsettled and may be far off, and those at 0 K and the sums at 50 to 200 K are less sure than the rest.", "The forces are those of its calculated ferromagnetic order at 0 K.", "The dispersion's lines are in the reciprocal axes of the conventional cell, and run from Γ up to the wave that doubles the primitive cell. A point with * is interpolated, which is least sure for the lowest branches, and can make a real mode imaginary. At ζ = 0 the longitudinal modes have their shift for that direction. Here the interpolation may well make the lowest modes too soft. Only the lowest and the highest modes are listed, and … stands for the rest.", "The remaining notes are on the crystal's structure and ground state.", "The magnetic order is undecided, since the lowest states are too close to rank with confidence.", "The gap depends on the order: in r²SCAN+U and on the same k-points, another state, with opposed spins and no net moment, has a gap that is 0.05 eV wider."]}, "run_times": {"this_property": ["r²SCAN+U single point, 438 runs (spin-polarised): from 18 s (31 atoms, 48 k-points) to 1.7 min (62 atoms, 24 k-points) on 16 vCPUs, summing to 5.8 h.", "PBEsol+U single point, 2 runs (31 atoms, spin-polarised): 9 s (36 k-points) and 23 s (120 k-points) on 16 vCPUs (AMD EPYC).", "PBEsol+U relaxation (31 atoms, 36 k-points, spin-polarised, 10 steps): 28 s on 16 vCPUs (Intel Xeon).", "PBEsol+U single point with band energies, 3 runs (31 atoms, 120 k-points, spin-polarised): from 19 s (bands at 15 k-points) to 44 s (bands at 126 k-points) on 16 vCPUs (AMD EPYC), summing to 97 s.", "PBEsol+U DFPT permittivity and Born charges with their ground state (31 atoms, 36 k-points, further k-points of its own for the field's response, spin-polarised): 51 s on 16 vCPUs (AMD EPYC).", "phonopy, phonon spectrum and thermal properties from given force constants (31 atoms): 15 s on 4 vCPUs (AMD EPYC).", "phonopy, phonon density of states from given force constants (31 atoms): 6 s on 4 vCPUs (AMD EPYC).", "phonopy, phonon dispersion from given force constants (31 atoms): 2 s on 4 vCPUs (AMD EPYC).", "Together these used 93 vCPU-hours."]}}